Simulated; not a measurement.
{"formula": "CeYbPo3", "space_group": "Cmcm", "property": "electric field gradients and quadrupole couplings", "method": {"name": "r²SCAN+rVV10", "program": "dft", "known_error": "In our tests on 74 crystals, none a known magnet or with a U, 83 quadrupole couplings lay typically 10% from the measured ones, but small ones can be far off, and in four salts with nearly degenerate d orbitals Fe's Mössbauer splittings were mostly 1.6 to 3 times too large."}, "notes": ["The gradients are for atoms at rest. Vzz is the tensor's principal value of largest size. A site's number counts its element's sites in the structure's order.", "Spin–orbit coupling is left out, which can move the gradients at and beside Ce, Yb and Po. In our tests it moved some heavy elements' by next to nothing, and Bi's in Bi₂Se₃ by over half.", "We haven't compared a gradient at Po1 and Po2 with measurement, so the known error doesn't cover it.", "The gradients are those of the magnetic state, whose order, uneven filling of the orbitals or slight distortion can give a site a gradient or an asymmetry that the structure's symmetry forbids. Where it makes a site's atoms differ, the largest is given.", "The remaining notes are on the crystal's structure and ground state.", "Nearly all the compounds of Po from which the hull is built are copies of like elements' compounds, so a missing competing phase is likelier than usual.", "r²SCAN leaves the 4f electron of trivalent Ce at the Fermi level, which can make an insulator a metal. A partly filled 4f shell has several states in r²SCAN, and a calculation can end in one that is up to 0.1 eV per atom above the lowest. r²SCAN binds trivalent Yb too weakly, by about 0.6 eV for each Yb atom beyond its usual error, and divalent YbCl₂ by 0.4, in our tests against measurement. It also puts Yb's filled 4f levels too high, which narrows the gap of a compound of divalent Yb or closes it.", "r²SCAN+rVV10 can give a metal moments that are too large, or that the real one lacks, and can choose the wrong order."], "caution": "Some of these results are doubtful; see the notes after them.", "values": {"sites": {"Ce": {"Vzz_1e21_V_per_m2": null}, "Yb": {"Vzz_1e21_V_per_m2": null}, "Po1": {"Vzz_1e21_V_per_m2": 5.96, "asymmetry": 0.27, "Vzz_axis": "at 66° to its shortest bond (to Yb)"}, "Po2": {"Vzz_1e21_V_per_m2": 19.4, "asymmetry": 0.14, "Vzz_axis": "at 81° to its shortest bond (to Yb)"}}}, "structure": {"cell": {"a": 4.408, "b": 14.545, "c": 10.986}, "sites": [["Ce", "4c", 0, 0.249, 0.25], ["Yb", "4a", 0, 0, 0], ["Po", "4c", 0, 0.911, 0.25], ["Po", "8f", 0, 0.3523, 0.5651]], "relaxed_in": "r²SCAN+rVV10", "starting_structure": "a guess, made by putting other elements into another crystal's structure, with its cell estimated from like compounds, by learned potentials and a fit to DFT's volumes"}, "ground_state": {"method": "r²SCAN+rVV10", "program": "dft", "energy_above_hull_meV_per_atom": 63, "magnetic_order": "antiferromagnetic"}, "notes_on_the_results": {"notes": ["In 10²¹ V/m², Vzz comes out as −6.33 (asymmetry 0.81) at Ce and +1.59 (asymmetry 0.97) at Yb. That isn't given as a value, since the f shell may be partly filled, and this calculation can't be relied on for which of its orbitals are filled.", "Where the asymmetry is near 1, Vzz's sign and axis say little.", "The remaining notes are on the crystal's structure and ground state.", "Three compounds that might be among its lowest competing phases, CeYb₂Po₄ (structure by analogy, space group I-42d, with 14 atoms in its primitive cell), CeYb₃Po₆ (structure by analogy, space group P2_1/m, with 20 atoms in its primitive cell) and Ce₁₀Po₁₉ (structure by analogy, space group P4_2/n, with 58 atoms in its primitive cell), went uncalculated, so the energy above the hull may be too low.", "In its magnetic order, a distortion shifts atoms by up to 0.01 Å, which is averaged out in the structure that is given."]}, "run_times": {"this_property": ["r²SCAN+rVV10 single point with electric field gradients, with its SCF unconverged, 5 runs (20 atoms, spin-polarised): from 8.2 min (120 k-points) to 75 min (252 k-points) on 16 vCPUs, summing to 3.3 h.", "r²SCAN+rVV10 single point with electric field gradients, 3 runs (20 atoms, spin-polarised): from 40 min to 3.6 h (both of those: 252 k-points) on 32 vCPUs (Intel Xeon), summing to 5.1 h.", "r²SCAN+rVV10 single point, with its SCF unconverged (20 atoms, 144 k-points, spin-polarised): 26 min on 16 vCPUs (AMD EPYC).", "r²SCAN+rVV10 single point (20 atoms, 144 k-points, spin-polarised): 74 min on 32 vCPUs (Intel Xeon).", "Together these used 262 vCPU-hours."]}}